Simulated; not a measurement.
{"formula": "BaCuSF", "space_group": "P4/nmm", "property": "point defect", "of": {"defect": "O on F's site"}, "method": {"name": "HSE06 supercell at one k-point, with the atoms held where r²SCAN left them after a search in PBEsol, and corrected for its size", "program": "VASP 6.6.1, with our DFT code for the band gap and the permittivities, and pydefect 0.10.1 for the correction", "known_error": "Only two deep acceptors' levels were checked, which were 0.06 and 0.13 eV deeper than measured."}, "notes": ["Charges from +1 to −1 were calculated, in a supercell of 64 atoms whose images lie 11.6 Å apart. There, at one mean-value k-point, away from Γ, VASP relaxed eight defect structures with PBEsol, and then, with r²SCAN, the best at each charge that the defect held. A relaxation stops, often at its first step in the second functional, once it is predicted to gain under 4 meV more in the first or 8 meV in the second, and that gain is counted. One that runs out of steps may have up to 50 meV left. The size correction (after Kumagai and Oba) uses a static permittivity of 12.2 to 14.0 by axis.", "Only the nearest neighbours are listed, so longer bonds may be left out.", "The remaining notes are on the crystal's structure and ground state.", "r²SCAN puts Cu's and Ag's filled d levels too high, so such a compound's gap is typically 0.6 to 1.1 eV too narrow, and can close."], "caution": "Some of these results are doubtful; see the notes after them.", "structure": {"origin_choice": 2, "cell": {"a": 4.092, "c": 9.071}, "sites": [["Ba", "2c", 0.25, 0.25, 0.3209], ["Cu", "2a", 0.75, 0.25, 0], ["S", "2c", 0.25, 0.25, 0.8568], ["F", "2b", 0.75, 0.25, 0.5]], "relaxed_in": "r²SCAN", "starting_structure": "a calculated one from the Materials Project"}, "values": {"host_band_gap_eV": 2.76, "stable_charges": [0, -1], "transition_levels": [{"charges": "0/-1", "above_valence_band_eV": 0.12, "below_conduction_band_eV": 2.64, "kind": "shallow acceptor"}]}, "ground_state": {"method": "r²SCAN", "program": "our DFT code", "energy_above_hull_meV_per_atom": 0, "magnetic_order": "none"}, "notes_on_the_results": {"notes": ["VASP then ran HSE06 on two of the defect's structures and on the perfect cell, with the atoms held. Those are the states that were stable in r²SCAN or might become so, and the hybrid hasn't tested any other charge. The valence-band top is the perfect cell's highest level, moved by r²SCAN's step from its k-point to the true top, and the gap of 2.8 eV is HSE06's by our DFT code.", "As the Fermi level rises through the gap, the defect's charge goes from 0 to −1. (0/−1) is shallow: no deeper state of its hole was found, and a hydrogen-like model with a calculated band mass of 1.5 free-electron masses binds it by roughly 0.12 eV. No positive state was found to be stable in the gap.", "Counting from the valence-band top, the study from r²SCAN's energies, in the same gap, has (0/−1) shallow, about 0.12 eV from the valence-band top by a hydrogen-like model.", "At a charge of −1, it has 4 Ba at 2.49 Å and 4 F at 3.00 Å, where F had 4 Ba at 2.61 Å and 4 F at 2.89 Å.", "In HSE06 some of the charge is in a band at a charge of 0, so that state is left out.", "These further numbers aren't settled. A state at a charge of 0 isn't counted, since some of the charge is in a band. If it is counted, then by HSE06's own states, at 0 and −1, (0/−1) lies 0.17 eV above the valence-band top. The energy of so spread a hole depends on the cell. At its one k-point, the perfect crystal's highest filled level lies 0.06 eV below the valence-band top, and the hole gains up to 0.11 eV by exchange with itself.", "A shallow level's depth isn't the hybrid's own, since the model takes its mass and permittivity from the study in r²SCAN. HSE06 often makes so wide a gap too narrow, by a few tenths of an eV or, in the widest, by over 2 eV, so levels may lie further from one edge or both than is given, and one just inside the true gap may be missed."]}, "run_times": {"this_property": ["Our DFT code, r²SCAN single point (8 atoms, 64 k-points): 16 s on 4 vCPUs (AMD EPYC 7R43).", "Our DFT code, HSE06 single point (8 atoms, 64 k-points): 10 s on 16 vCPUs (AMD EPYC).", "Our DFT code, r²SCAN single point with band energies (8 atoms, 128 k-points, bands at 4 k-points): 4 s on 4 vCPUs (AMD EPYC 9R45).", "Our DFT code, r²SCAN DFPT Γ-point phonons, permittivity and Born charges with their ground state (8 atoms, 100 k-points, further k-points of its own for the field's response): 63 s on 4 vCPUs (Intel Xeon 6975P-C).", "pydefect, finite-size charge corrections, 8 runs: 2 to 3 s each on 4 vCPUs (AMD EPYC), summing to 19 s.", "Its runs, timed or not, include those on the perfect crystal, and the semilocal search for the defect's structures."]}}